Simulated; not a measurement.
{"formula": "CsKZrS3", "space_group": "C2/c", "property": "point defect", "of": {"defect": "Nb on Zr's site"}, "method": {"name": "HSE06 supercell at one k-point, with the atoms held where r²SCAN+rVV10 left them after a search in PBEsol, and corrected for its size", "program": "VASP 6.6.1, with our DFT code for the band gap and the permittivities, and pydefect 0.10.1 for the correction"}, "notes": ["Charges from +1 to −1 were calculated, in a supercell of 48 atoms whose images lie 11.3 Å apart. There, at one mean-value k-point, away from Γ, VASP relaxed 13 defect structures with PBEsol, and then, with r²SCAN+rVV10, the best at each charge that the defect held. A relaxation stops, often at its first step in the second functional, once it is predicted to gain under 4 meV more in the first or 8 meV in the second, and that gain is counted. One that runs out of steps may have up to 50 meV left. The size correction (after Kumagai and Oba) uses a static permittivity of 7.5 to 14.9 by axis.", "Where Nb has a partly filled d or f shell, its levels are less sure, since its structures and spins come from semilocal functionals, and a hybrid too can misplace such a shell.", "Each charge's spin was chosen at a k-point that splits degenerate levels, and in PBEsol unless another came close there, so a higher one may be the true one. Only the nearest neighbours are listed, so longer bonds may be left out.", "The remaining notes are on the crystal's structure and ground state.", "The gap in r²SCAN+rVV10 is typically 20 to 30% too narrow, by our tests."], "caution": "Some of these results are doubtful; see the notes after them.", "structure": {"cell": {"a": 7.427, "b": 14.812, "c": 6.937, "beta": 102.75}, "sites": [["Cs", "4e", 0, 0.2561, 0.25], ["K", "4e", 0, 0.5879, 0.25], ["Zr", "4e", 0, 0.9522, 0.25], ["S", "4e", 0, 0.792, 0.25], ["S", "8f", 0.2179, 0.0408, 0.5029]], "relaxed_in": "r²SCAN+rVV10", "starting_structure": "a calculated one from the Alexandria database"}, "values": {"host_band_gap_eV": 3.0, "stable_charges": [1, 0, -1], "transition_levels": [{"charges": "+1/0", "above_valence_band_eV": 1.64, "below_conduction_band_eV": 1.36}, {"charges": "0/-1", "above_valence_band_eV": 2.64, "below_conduction_band_eV": 0.36}]}, "ground_state": {"method": "r²SCAN+rVV10", "program": "our DFT code", "energy_above_hull_meV_per_atom": 22, "magnetic_order": "none"}, "notes_on_the_results": {"notes": ["VASP then ran HSE06 on three of the defect's structures and on the perfect cell, with the atoms held. Those are the states that were stable in r²SCAN or might become so, with any other spin that lay lowest in PBEsol but that neither of the two could hold, and the hybrid hasn't tested any other charge. The valence-band top is the perfect cell's highest level, moved by r²SCAN's step from its k-point to the true top, and the gap of 3.0 eV is HSE06's by our DFT code.", "As the Fermi level rises through the gap, the defect's charge goes from +1 to 0, then −1. (+1/0) lies 1.64 eV above the valence-band top and 1.36 eV below the conduction-band bottom. (0/−1) lies 2.64 eV above the valence-band top and 0.36 eV below the conduction-band bottom.", "Counting from the valence-band top, the study from r²SCAN+rVV10's energies, in the same gap, has (+1/0) at 1.69 eV; (0/−1) at 2.55 eV.", "At a charge of +1, it has 5 S at 2.27 to 2.52 Å, where Zr had 5 S at 2.37 to 2.61 Å. At a charge of 0, with one unpaired electron and 90% of the atoms' spin on one Nb, it has 5 S at 2.29 to 2.58 Å, where Zr had 5 S at 2.37 to 2.61 Å. At a charge of −1, with two unpaired electrons and 85% of the atoms' spin on one Nb, it has 5 S at 2.38 to 2.61 Å, where Zr had 5 S at 2.37 to 2.61 Å.", "In the study in r²SCAN, the last electron at a charge of −1 is bound hardly more deeply, if at all, than one that traps itself in the perfect crystal, which gains 0.32 eV with its self-interaction avoided. So it may belong or pass to the host, and that charge may not be stable. HSE06 often makes so wide a gap too narrow, by a few tenths of an eV or, in the widest, by over 2 eV, so levels may lie further from one edge or both than is given, and one just inside the true gap may be missed."], "on_the_method": {"known_error": "Twenty donors' levels were 0.13 eV from measured ones on average, but the eight deeper than 0.1 eV were 0.3 off and the worst 1.2."}}, "run_times": {"this_property": ["Our DFT code, r²SCAN single point, 2 runs (12 atoms): 10 s (24 k-points) and 27 s (120 k-points) on 4 vCPUs (Intel Xeon).", "Our DFT code, r²SCAN single point with band energies (12 atoms, 24 k-points, bands at 82 k-points): 7 s on 16 vCPUs (AMD EPYC).", "Our DFT code, r²SCAN single point with band energies, 2 runs (12 atoms): 17 s (60 k-points, bands at 4 k-points) and 24 s (24 k-points, bands at 40 k-points) on 4 vCPUs (Intel Xeon).", "Our DFT code, HSE06 single point with band energies (12 atoms, 24 k-points, bands at 2 k-points): 57 s on 16 vCPUs (AMD EPYC).", "Our DFT code, r²SCAN DFPT Γ-point phonons, permittivity and Born charges with their ground state (12 atoms, 45 k-points, further k-points of its own for the field's response): 44 s on 16 vCPUs (AMD EPYC).", "pydefect, finite-size charge corrections, 14 runs: 1 to 4 s each on 4 vCPUs (AMD EPYC), summing to 28 s.", "Its runs, timed or not, include those on the perfect crystal, and the semilocal search for the defect's structures."]}}